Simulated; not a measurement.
{"material": "Pm-3m Sr₃SnO(100) on Fm-3m ScAs(100)", "family": "joints between two conductors", "design": {"substrate": "ScAs", "film": "Sr3SnO", "fit": 1}, "method": "One abrupt interface between two stoichiometric slabs in vacuum, at 0 K, with the film strained to the substrate. Indices are on the axes of each space group's standard setting. Each crystal was relaxed beforehand in r²SCAN+rVV10 in VASP. The learned potential PET-MAD ranked its faces and endings, and with D3 chose the arrangement, and but for magnetic metals and some other magnets set the film's thinning and inner displacements and each slab's far face, which DFT holds as they are. r²SCAN+rVV10 in our DFT code (PAW, 480 eV, dipole correction) relaxed up to 6 Å on each side of the interface, and the same atoms of each slab alone, for up to three pairs of endings. The values are those of the pair with the highest work of separation less the cost of its two cuts, which is the potential's less what the bare slabs gain in DFT.", "check_against_measurements": {"summary": "The works were compared with published values for 30 pairs. The 6 pairs of solid elements, whose values rest on estimated surface energies, were 0.27 J/m² off (root mean square), but the 24 of a metal on a carbide, nitride or boride, mostly measured as liquid drops and then raised by 28% (the median by which the solid metals' calculated surface energies exceed their liquids' measured surface tensions), were 1.3 J/m² too high on average, and their differences hardly beat predicting none (1.15 against 1.26 J/m²). The work functions of 41 faces, nearly all of elements, were 0.31 eV off, and 0.11 eV too low on average. Works between other compounds, and the distance, are unchecked. About a fifth of the library was added after this comparison: most of its magnets, ordered alloys and semimetals, every crystal of over 24 atoms, and those with Pr, Nd or a noble gas.", "properties": {"work of separation": {"bar": "missed, with an error in a change of 1.18 J/m², against a bar of 0.45 and 1.44 for predicting no change", "least_change_taken_as_resolved": "1.45 J/m²"}, "contact potential": {"bar": "missed, with an error in a change of 0.41 eV, against a bar of 0.30 and 0.82 for predicting no change", "least_change_taken_as_resolved": "0.45 eV"}}}, "warnings": ["Nothing tests how far the two crystals would react in time, or whether this interface could be grown. Other faces, endings or oxygen contents can give very different values."], "caution": "Some of these results are doubtful; see the notes after them.", "substrate": {"formula": "ScAs", "space_group": "Fm-3m", "lattice_lengths_A": [5.47, 5.47, 5.47], "face": "(100)", "cells_in_the_ending": 1, "outer_planes_before_relaxing": "ScAs, ScAs at 2.7 Å", "on_the_relaxed_bare_face": "each element's outermost atom lies at a depth of 0.0 Å for As and 0.2 Å for Sc", "bare_work_function_eV": 4.34}, "film": {"formula": "Sr3SnO", "space_group": "Pm-3m", "lattice_lengths_A": [5.131, 5.131, 5.131], "face": "(100)", "cells_in_the_ending": 1, "outer_planes_before_relaxing": "Sr₂O, SrSn at 2.6 Å", "on_the_relaxed_bare_face": "each element's outermost atom lies at a depth of 0.0 Å for Sr, 0.2 Å for O and 2.5 Å for Sn", "note": "The lattice lengths are the unstrained crystal's, and the bare levels the strained film's.", "bare_work_function_eV": 2.95}, "fit": "5 cells of Sr₃SnO(100) on 9 of ScAs(100), with [02-1] along [011], in 134.7 Å² and 165 atoms; the film is strained by +1.1% and +1.1% in the plane and −0.5% along its normal", "values": {"work_of_separation_J_per_m2": 1.2, "shortest_distance_across_A": 3.11, "contact_potential_eV": -1.39}, "standard_errors": {}, "definitions": {"work_of_separation_J_per_m2": "The energy to part the interface into two relaxed slabs, with the film still strained.", "shortest_distance_across_A": "The shortest distance between an atom of the substrate and one of the film.", "contact_potential_eV": "The film's work function less the substrate's, on the bare faces that join."}, "search": ["the learned potential PET-MAD, with D3's dispersion, relaxed 32 placings of 2 pairs of endings, and has a work of separation of 1.16 J/m² for this one", "ScAs ends, before relaxing and in one cell of its face, in ScAs, ScAs at 2.7 Å", "Sr₃SnO ends, before relaxing and in one cell of its face, in Sr₂O, SrSn at 2.6 Å"], "other_endings": ["in the same DFT with Sr₃SnO ending in SrSn, Sr₂O at 2.6 Å, which ranks 0.32 J/m² behind: contact potential −1.03 eV and work of separation 0.87 J/m², with a bare work function of 3.31 eV for Sr₃SnO and Sn–As nearest across (its joined cell's furthest atom, of Sn, moved 0.41 Å)"], "bonding": "shortest distance across 3.11 Å (Sr–As, the film's atom first); contacts within 1.17 times their covalent radii and 0.7 Å of both atoms' shortest: Sr–As 11.9 per nm² at 3.11–3.55 Å, Sr–Sc 5.9 per nm² at 3.49–3.83 Å", "structure": {"cell_A": [[11.604, 0.0, 0.0], [0.0, 11.604, 0.0], [0.0, 0.0, 40.32]], "symbols": "Sc As Sc As Sc As Sc As Sc As Sc As Sc As Sc As Sc As Sc As Sc As Sc As Sc As Sc As Sc As Sc As Sc As Sc As Sc As Sc As Sc As Sc As Sc As Sc As Sc As Sc As Sc As Sc As Sc As Sc As Sc As Sc As Sc As Sc As Sc As Sc As Sc As Sc As Sc As Sc As Sc As Sc As Sc As Sc As Sc As Sr Sn Sr Sr O Sr Sn Sr Sr O Sr Sn Sr Sr O Sr Sn Sr Sr O Sr Sn Sr Sr O Sr Sn Sr Sr O Sr Sn Sr Sr O Sr Sn Sr Sr O Sr Sn Sr Sr O Sr Sn Sr Sr O Sr Sn Sr Sr O Sr Sn Sr Sr O Sr Sn Sr Sr O Sr Sn Sr Sr O Sr Sn Sr Sr O", "substrate_atoms": 90, "positions_from_the_learned_potential_A": [[11.6, 0.0, 6.8], [1.94, 1.94, 6.62], [1.93, 1.94, 9.42], [11.6, 0.0, 9.44], [0.0, 0.0, 12.16], [1.93, 1.93, 12.16], [1.94, 1.91, 14.88], [11.59, 11.6, 14.85], [0.0, 11.6, 17.4], [1.93, 1.87, 17.79], [11.6, 3.87, 6.8], [1.94, 5.8, 6.62], [1.93, 5.8, 9.42], [11.6, 3.87, 9.44], [-0.0, 3.87, 12.16], [1.93, 5.8, 12.16], [1.93, 5.81, 14.87], [0.01, 3.87, 14.85], [11.6, 3.86, 17.4], [1.96, 5.79, 17.77], [11.6, 7.74, 6.8], [1.94, 9.67, 6.62], [1.93, 9.67, 9.42], [11.6, 7.74, 9.44], [-0.0, 7.74, 12.16], [1.93, 9.67, 12.16], [1.92, 9.66, 14.86], [0.0, 7.73, 14.94], [0.0, 7.73, 17.63], [1.94, 9.69, 17.77], [3.87, 0.0, 6.8], [5.8, 1.94, 6.62], [5.8, 1.94, 9.42], [3.87, 0.0, 9.44], [3.87, -0.0, 12.16], [5.8, 1.93, 12.16], [5.81, 1.93, 14.81], [3.89, 11.6, 14.87], [3.9, 11.54, 17.43], [5.8, 1.93, 18.29], [3.87, 3.87, 6.8], [5.8, 5.8, 6.62], [5.8, 5.8, 9.42], [3.87, 3.87, 9.44], [3.87, 3.87, 12.16], [5.8, 5.8, 12.16], [5.78, 5.8, 14.88], [3.87, 3.84, 14.88], [3.81, 3.83, 17.44], [5.74, 5.82, 17.79], [3.87, 7.74, 6.8], [5.8, 9.67, 6.62], [5.8, 9.67, 9.42], [3.87, 7.74, 9.44], [3.87, 7.74, 12.16], [5.8, 9.67, 12.16], [5.82, 9.67, 14.88], [3.86, 7.74, 14.85], [3.87, 7.73, 17.4], [5.86, 9.66, 17.79], [7.73, 0.0, 6.8], [9.67, 1.94, 6.62], [9.67, 1.94, 9.42], [7.73, 0.0, 9.44], [7.74, -0.0, 12.16], [9.67, 1.93, 12.16], [9.67, 1.96, 14.88], [7.74, 0.02, 14.88], [7.8, 0.03, 17.44], [9.69, 1.99, 17.8], [7.73, 3.87, 6.8], [9.67, 5.8, 6.62], [9.67, 5.8, 9.42], [7.73, 3.87, 9.44], [7.74, 3.87, 12.16], [9.67, 5.8, 12.16], [9.68, 5.81, 14.87], [7.72, 3.87, 14.88], [7.7, 3.93, 17.44], [9.66, 5.78, 17.75], [7.73, 7.74, 6.8], [9.67, 9.67, 6.62], [9.67, 9.67, 9.42], [7.73, 7.74, 9.44], [7.74, 7.74, 12.16], [9.67, 9.67, 12.16], [9.68, 9.65, 14.87], [7.74, 7.73, 14.85], [7.73, 7.74, 17.4], [9.65, 9.67, 17.77], [0.01, 7.72, 33.7], [1.17, 11.19, 33.35], [2.33, 8.88, 31.01], [10.45, 10.04, 31.01], [0.01, 7.71, 31.05], [0.01, 7.72, 28.44], [1.17, 11.2, 28.44], [2.33, 8.88, 25.88], [10.46, 10.04, 25.88], [0.01, 7.72, 25.88], [0.0, 7.71, 23.27], [1.13, 11.23, 23.21], [2.29, 8.99, 20.77], [10.33, 10.03, 20.77], [0.01, 7.72, 20.8], [2.33, 3.07, 33.7], [3.49, 6.55, 33.35], [4.65, 4.24, 31.01], [1.17, 5.4, 31.01], [2.33, 3.07, 31.05], [2.33, 3.08, 28.44], [3.49, 6.56, 28.44], [4.65, 4.24, 25.88], [1.17, 5.4, 25.88], [2.33, 3.08, 25.88], [2.36, 3.12, 23.35], [3.52, 6.6, 23.21], [4.83, 4.26, 20.75], [1.29, 5.43, 20.77], [2.4, 3.15, 20.98], [6.97, 5.4, 33.7], [8.13, 8.87, 33.35], [9.3, 6.56, 31.01], [5.81, 7.72, 31.01], [6.97, 5.39, 31.05], [6.97, 5.4, 28.44], [8.13, 8.88, 28.44], [9.29, 6.56, 25.88], [5.81, 7.72, 25.88], [6.97, 5.4, 25.88], [7.03, 5.37, 23.34], [8.1, 8.84, 23.21], [9.31, 6.44, 20.76], [5.79, 7.74, 20.71], [7.08, 5.27, 20.97], [9.29, 0.75, 33.7], [10.46, 4.23, 33.35], [0.01, 1.92, 31.01], [8.13, 3.08, 31.01], [9.29, 0.75, 31.05], [9.29, 0.76, 28.44], [10.46, 4.24, 28.44], [0.01, 1.92, 25.88], [8.13, 3.08, 25.88], [9.29, 0.76, 25.88], [9.28, 0.72, 23.34], [10.5, 4.21, 23.21], [0.06, 1.95, 20.71], [8.16, 2.9, 20.74], [9.16, 0.64, 20.98], [4.65, 10.04, 33.7], [5.81, 1.91, 33.35], [6.97, 11.2, 31.01], [3.49, 0.76, 31.01], [4.65, 10.03, 31.05], [4.65, 10.04, 28.44], [5.81, 1.92, 28.44], [6.97, 11.2, 25.88], [3.49, 0.76, 25.88], [4.65, 10.04, 25.88], [4.6, 10.05, 23.35], [5.81, 1.92, 23.3], [6.81, 11.17, 20.76], [3.47, 0.91, 20.76], [4.56, 10.11, 20.98]], "relaxed_positions_A": [[11.6, 0.0, 6.8], [1.94, 1.94, 6.62], [1.93, 1.94, 9.42], [11.6, 0.0, 9.44], [0.0, 0.0, 12.16], [1.93, 1.93, 12.16], [1.93, 1.92, 14.87], [11.6, 11.6, 14.86], [0.01, 11.6, 17.42], [1.93, 1.88, 17.8], [11.6, 3.87, 6.8], [1.94, 5.8, 6.62], [1.93, 5.8, 9.42], [11.6, 3.87, 9.44], [0.0, 3.87, 12.16], [1.93, 5.8, 12.16], [1.93, 5.81, 14.87], [0.0, 3.87, 14.86], [11.6, 3.87, 17.42], [1.95, 5.78, 17.76], [11.6, 7.74, 6.8], [1.94, 9.67, 6.62], [1.93, 9.67, 9.42], [11.6, 7.74, 9.44], [0.0, 7.74, 12.16], [1.93, 9.67, 12.16], [1.92, 9.66, 14.87], [0.0, 7.74, 14.94], [0.0, 7.73, 17.62], [1.95, 9.69, 17.77], [3.87, 0.0, 6.8], [5.8, 1.94, 6.62], [5.8, 1.94, 9.42], [3.87, 0.0, 9.44], [3.87, 0.0, 12.16], [5.8, 1.93, 12.16], [5.8, 1.93, 14.81], [3.89, 11.6, 14.88], [3.9, 11.55, 17.44], [5.8, 1.93, 18.31], [3.87, 3.87, 6.8], [5.8, 5.8, 6.62], [5.8, 5.8, 9.42], [3.87, 3.87, 9.44], [3.87, 3.87, 12.16], [5.8, 5.8, 12.16], [5.79, 5.81, 14.87], [3.87, 3.85, 14.88], [3.81, 3.83, 17.44], [5.75, 5.81, 17.8], [3.87, 7.74, 6.8], [5.8, 9.67, 6.62], [5.8, 9.67, 9.42], [3.87, 7.74, 9.44], [3.87, 7.74, 12.16], [5.8, 9.67, 12.16], [5.82, 9.67, 14.87], [3.87, 7.74, 14.86], [3.87, 7.73, 17.42], [5.86, 9.66, 17.8], [7.73, 0.0, 6.8], [9.67, 1.94, 6.62], [9.67, 1.94, 9.42], [7.73, 0.0, 9.44], [7.74, 0.0, 12.16], [9.67, 1.93, 12.16], [9.67, 1.95, 14.87], [7.74, 0.02, 14.88], [7.79, 0.03, 17.45], [9.68, 1.99, 17.81], [7.73, 3.87, 6.8], [9.67, 5.8, 6.62], [9.67, 5.8, 9.42], [7.73, 3.87, 9.44], [7.74, 3.87, 12.16], [9.67, 5.8, 12.16], [9.68, 5.81, 14.87], [7.72, 3.87, 14.88], [7.7, 3.93, 17.45], [9.65, 5.79, 17.76], [7.73, 7.74, 6.8], [9.67, 9.67, 6.62], [9.67, 9.67, 9.42], [7.73, 7.74, 9.44], [7.74, 7.74, 12.16], [9.67, 9.67, 12.16], [9.68, 9.66, 14.87], [7.74, 7.73, 14.86], [7.74, 7.74, 17.42], [9.66, 9.69, 17.76], [0.0, 7.71, 33.7], [1.17, 11.19, 33.35], [2.33, 8.88, 31.01], [10.45, 10.04, 31.01], [0.0, 7.71, 31.05], [0.01, 7.72, 28.44], [1.17, 11.2, 28.44], [2.33, 8.88, 25.89], [10.45, 10.04, 25.89], [0.01, 7.72, 25.89], [-0.0, 7.72, 23.29], [1.13, 11.23, 23.23], [2.29, 8.99, 20.78], [10.33, 10.03, 20.78], [0.01, 7.72, 20.84], [2.32, 3.07, 33.7], [3.49, 6.55, 33.35], [4.65, 4.23, 31.01], [1.17, 5.4, 31.01], [2.32, 3.07, 31.05], [2.33, 3.07, 28.44], [3.49, 6.56, 28.44], [4.65, 4.23, 25.89], [1.17, 5.4, 25.89], [2.33, 3.07, 25.89], [2.35, 3.11, 23.36], [3.52, 6.59, 23.23], [4.82, 4.26, 20.76], [1.28, 5.43, 20.78], [2.4, 3.15, 21.01], [6.97, 5.39, 33.7], [8.13, 8.87, 33.35], [9.29, 6.55, 31.01], [5.81, 7.72, 31.01], [6.97, 5.39, 31.05], [6.97, 5.4, 28.44], [8.13, 8.88, 28.44], [9.29, 6.56, 25.89], [5.81, 7.72, 25.89], [6.97, 5.4, 25.89], [7.01, 5.38, 23.35], [8.1, 8.84, 23.23], [9.31, 6.44, 20.78], [5.79, 7.74, 20.72], [7.07, 5.27, 21.0], [9.29, 0.75, 33.7], [10.45, 4.23, 33.35], [0.01, 1.91, 31.01], [8.13, 3.07, 31.01], [9.29, 0.75, 31.05], [9.29, 0.75, 28.44], [10.45, 4.23, 28.44], [0.01, 1.91, 25.89], [8.13, 3.07, 25.89], [9.29, 0.75, 25.89], [9.28, 0.72, 23.35], [10.49, 4.21, 23.23], [0.05, 1.94, 20.72], [8.16, 2.9, 20.76], [9.16, 0.64, 21.01], [4.64, 10.03, 33.7], [5.81, 1.91, 33.35], [6.97, 11.2, 31.01], [3.49, 0.75, 31.01], [4.65, 10.03, 31.05], [4.65, 10.04, 28.44], [5.81, 1.91, 28.44], [6.97, 11.2, 25.89], [3.49, 0.75, 25.89], [4.65, 10.04, 25.89], [4.61, 10.05, 23.36], [5.81, 1.91, 23.31], [6.81, 11.18, 20.78], [3.48, 0.91, 20.77], [4.56, 10.11, 21.01]], "largest_force_eV_per_A": 0.02}, "notes_on_the_results": {"warnings": ["ScAs has few states at its Fermi level, which its faces, strain or doping can therefore move, and it's calculated without spin–orbit coupling.", "Sr₃SnO has few states at its Fermi level, which its faces, strain or doping can therefore move, and it's calculated without spin–orbit coupling."]}, "run_times": ["structure search with the learned potential PET-MAD and D3 (165 atoms): 271 s on 16 vCPUs (AMD EPYC).", "r²SCAN+rVV10 relaxation of a slab in our DFT code, 2 runs (90 to 165 atoms): 96 to 309 s each on 16 vCPUs (AMD EPYC).", "r²SCAN+rVV10 single point of a slab in our DFT code (165 atoms): 393 s on 60 vCPUs (Intel Xeon).", "r²SCAN+rVV10 single point of a slab in our DFT code (90 atoms): 167 s on 16 vCPUs (AMD EPYC).", "r²SCAN+rVV10 relaxation of a slab in our DFT code, 3 runs (75 to 165 atoms): 274 to 2,877 s each on 16 vCPUs (AMD EPYC).", "r²SCAN+rVV10 single point of a slab in our DFT code, 2 runs (75 atoms): 479 to 549 s each on 16 vCPUs (AMD EPYC).", "r²SCAN+rVV10 single point of a slab in our DFT code (165 atoms): 1,435 s on 60 vCPUs (Intel Xeon)."]}